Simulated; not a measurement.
{"formula": "Tl2HgGeTe4", "space_group": "I-42m", "property": "dielectric response", "method": {"name": "r²SCAN perturbation theory for the field, and r²SCAN+rVV10 finite displacements for the vibrations, at 0 K", "program": "dft", "known_error": "In our tests against measurements, in r²SCAN, electronic permittivities of main-group and closed-shell compounds were typically 4% too high (65 crystals), and static ones from 20 to 40 were 16% off (20, mostly measured at room temperature)."}, "notes": ["The indices and the reflectance, at normal incidence, hold well below the gap and above the vibrations, and the polarisability is by Clausius and Mossotti's relation. A single permittivity is a mean over directions, and the single index and the reflectance follow from the mean electronic permittivity. The principal indices are listed lowest first, and the birefringence is their spread.", "Tensors have x along a and y in the plane of a and b, and a Born tensor is that of the atom at its site's listed position, with a row for each direction of the field.", "The listed frequencies are harmonic, at Γ and transverse, with each degenerate set given once. Stability away from Γ wasn't calculated.", "The static permittivity is for a cell that keeps its shape, so it leaves out any part from a piezoelectric strain.", "The remaining notes are on the crystal's structure and ground state.", "The ground state's two gaps alone don't show whether spin–orbit coupling has inverted the bands."], "caution": "Some of these results are doubtful; see the notes after them.", "values": {"static_permittivity": 29.9, "electronic_permittivity": 14.0, "ionic_permittivity": 15.9, "refractive_index": 3.75, "principal_refractive_indices": [3.678, 3.678, 3.88], "birefringence": 0.202, "reflectance_below_the_gap": 0.335, "electronic_polarisability_Å3_per_formula_unit": 49.0, "static_permittivity_tensor": [[27.4, 0, 0], [0, 27.4, 0], [0, 0, 34.9]], "electronic_permittivity_tensor": [[13.5, 0, 0], [0, 13.5, 0], [0, 0, 15.1]], "born_charges_e": [{"site": "Tl", "mean": 2.5, "tensor": [[3.16, 0, 0], [0, 2.29, 0], [0, 0, 2.06]]}, {"site": "Hg", "mean": 2.85, "tensor": [[2.3, 0, 0], [0, 2.3, 0], [0, 0, 3.94]]}, {"site": "Ge", "mean": 2.45, "tensor": [[1.8, 0, 0], [0, 1.8, 0], [0, 0, 3.74]]}, {"site": "Te", "mean": -2.57, "tensor": [[-2.39, 0.07, -0.8], [0.07, -2.39, -0.8], [0.07, 0.07, -2.95]]}], "infrared_active_frequencies_cm-1": [22, 28, 36, 46, 82, 83, 92, 126, 211, 216], "permittivity_that_each_adds": [0.63, 4.74, 0.01, 5.07, 0.49, 3.05, 0.24, 1.1, 0.24, 0.29], "other_optical_frequencies_cm-1": [27, 76, 83, 109, 131], "highest_polar_longitudinal_frequency_cm-1": 223}, "structure": {"cell": {"a": 8.421, "c": 7.121}, "sites": [["Tl", "4c", 0, 0.5, 0], ["Hg", "2a", 0, 0, 0], ["Ge", "2b", 0, 0, 0.5], ["Te", "8i", 0.1749, 0.1749, 0.2763]], "relaxed_in": "r²SCAN+rVV10", "starting_structure": "a measured one from the Crystallography Open Database"}, "ground_state": {"method": "r²SCAN+rVV10", "program": "dft", "energy_above_hull_meV_per_atom": 0, "magnetic_order": "none"}, "notes_on_the_results": {"notes": ["The least direct gap is only 0.47 eV in r²SCAN+rVV10, whose gaps are usually too narrow, so the electronic permittivity and the figures that grow with it may be too large. In our tests r²SCAN's ε∞ was 7% above measurement in GaAs, but 29% in Cu₂O, whose band edge has d states.", "Of the 15.9 that the ions add to the mean permittivity, 5.07 comes from the vibration at 46 cm⁻¹ (kinetic energy 42% Tl, 41% Te and 14% Ge), 4.74 from that at 28 cm⁻¹ (66% Tl and 21% Te) and 3.05 from that at 83 cm⁻¹ (86% Te). The lowest vibration that adds 0.1 or more is at 22 cm⁻¹ (58% Tl, 29% Hg and 14% Te), and adds 0.63. The polar vibrations' mean frequency, weighted by what each adds and taken over inverse squares, is 39 cm⁻¹.", "The lowest optical vibration's kinetic energy is 58% Tl, 29% Hg and 14% Te, and the highest one's 72% Ge and 25% Te.", "Spin–orbit coupling may invert the bands, and these values, which leave it out, could then be far off.", "With so narrow a gap the electronic permittivity can be far off.", "The remaining notes are on the crystal's structure and ground state.", "In r²SCAN+rVV10, a gap as narrow as this crystal's is often half the real one, or less."]}, "run_times": {"this_property": ["r²SCAN+rVV10 finite-difference Γ-point phonons with their ground state (8 atoms, 192 k-points): 67 s on 16 vCPUs (AMD EPYC).", "r²SCAN DFPT permittivity and Born charges with their ground state (8 atoms, 192 k-points, 8×8×8 k-mesh for the density and further k-points of its own for the field's response): 81 s on 16 vCPUs (AMD EPYC).", "Together these used 39 vCPU-minutes."]}}